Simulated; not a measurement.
{"material": "amorphous SiO₂/largely crystalline HfO₂ with an oxide layer of 75% Ca and 25% P", "family": "dipole layers between amorphous silica and largely crystalline hafnia", "design": {"dopant": "P", "codopant": "Ca", "share": 75}, "added_cations_1e14_per_cm2": {"Ca": 5.44, "P": 1.81}, "method": "Learned potentials made this structure. NEP89 quenched the two films, and PET-MAD relaxed them, and then, with every mass set to 25 u, melted the middle of the stack at 5000 K, held it at 3200 K for 4.5 ps, cooled it to 1400 K in 9 ps and then to 100 K, and relaxed it. r²SCAN at 500 eV (PAW, Γ point, dipole correction) then relaxed it for up to 12 steps, towards 0.12 eV/Å. Atoms tagged 0 stayed where the potentials put them, and those tagged 2 moved as one body. The undoped stacks' and crystalline oxides' values were calculated beforehand in the DFT code, with the same PAW files. A threshold shift is the vacuum step of a blank, which is the same stack with a layer of HfO₂, less this stack's. In trials with P alone, no chain of bonds joined the silica to the hafnia in 3 of 16 cells. The shift of such a cell is that of two separate faces with the oxide between them, and not of a bonded gate stack.", "check_against_measurements": "This method missed its check: for six elements, differences between mean shifts were 0.32 V off, where 0.25 was allowed and predicting no change gives 0.44. That supports a large change's direction, and not its size. The other quantities are unchecked. No measured shift was compared for Ca. No measured shift was compared for P.", "limits": "There is no silicon channel, gate metal or fixed charge, and the layer was put at the interface by hand. The potentials have no explicit long-range electrostatics. PET-MAD's energies favour large dipoles more than r²SCAN's do, so it probably exaggerates differences between layers. The slab's free faces can set its gap. The melt's height is fixed by an assumed volume for each oxide, which the added thickness mostly repeats.", "note": "This is one small glass. Its step scatters from glass to glass by 0.6 to 1.2 V, depending on the layer, so only the mean of many is a prediction. A state's shares are as the DFT code divides it among the atoms, and another division would give other shares.", "zero_of_the_shifts": "The blank only adds HfO₂ to HfO₂, which should shift nothing, yet its vacuum step lies 0.26 ± 0.05 V from that of the stack with no layer, for an unknown cause. So the zero of these shifts is unsure by about that much, and those from the blank were mostly more negative than the measured ones.", "threshold_shift_of_all_cells_V": {"mean": -0.69, "standard_error": 0.088, "cells": 128, "mean_from_the_stack_with_no_layer": -0.425}, "r2SCAN": {"vacuum_step_hafnia_less_silica_eV": 0.212, "slab_gap_eV": 3.949, "highest_filled_state_shares": {"O": 0.95, "Si": 0.0, "Hf": 0.04, "P": 0.0, "Ca": 0.0}, "lowest_empty_state_shares": {"O": 0.69, "Si": 0.23, "Hf": 0.02, "P": 0.0, "Ca": 0.05}, "threshold_shift_V": -1.737, "largest_force_left_eV_per_angstrom": 0.068, "dopants": {"Ca": {"effective_coordination_number": 5.08, "oxygen_bond_angstrom": 2.339, "share_of_its_oxygens_on_Si": 0.43, "share_of_its_oxygens_on_Hf": 0.54}, "P": {"effective_coordination_number": 3.97, "oxygen_bond_angstrom": 1.536, "share_of_its_oxygens_on_Si": 0.25, "share_of_its_oxygens_on_Hf": 0.25}}, "Si_O_Si_bridges": 44, "oxygens_on_one_Si": 9, "O_O_bonds": 0}, "structure_from_the_learned_potentials": {"cell_angstrom": [10.5, 10.5, 29.0], "elements": "O Si Si O O O Si O O O O Si O Si Si O Si Si O O O Si Si O O O O O O O O O Si O O O Si Si O O O Si O O O O Si O Si O Si O O O O Si O O Si Si O O Si Si O O Si O Si O O O Hf O O Hf O O Hf O O O Hf Hf Hf O O Hf O O Hf O O Hf O O O Hf O O O O O O Hf Hf O O O O O O O O O O O Hf Hf O O O O O O Hf Hf O O Hf O O Hf Hf Hf O O O O Hf O Hf Hf Hf P Ca O O Ca O O O O Ca O Ca O Ca O Ca P O O", "tags": "1101111001111010111110111011011110010100000000110000011001111100100100001221221122211221221112221111111221112112122212211121221222112222211112211111111111111111111", "positions_angstrom": [[1.484, 2.461, 9.49], [1.776, 8.079, 9.424], [0.545, 3.571, 8.829], [0.588, 2.735, 11.918], [0.103, 4.686, 9.947], [8.398, 2.874, 12.007], [4.605, 2.379, 11.358], [4.433, 6.752, 5.242], [5.133, 9.379, 5.738], [8.594, 9.237, 10.576], [4.857, 5.479, 9.48], [10.114, 6.15, 10.478], [9.864, 0.871, 13.199], [8.955, 9.348, 6.878], [3.601, 9.539, 14.411], [5.259, 4.156, 5.298], [10.122, 7.09, 13.356], [8.015, 9.032, 12.115], [9.624, 6.511, 14.759], [5.017, 2.001, 9.838], [7.366, 5.228, 12.443], [8.358, 6.497, 8.132], [3.601, 10.148, 11.346], [5.825, 3.187, 12.063], [3.198, 3.183, 11.387], [4.256, 7.725, 7.679], [8.738, 6.457, 9.69], [9.916, 6.064, 12.08], [6.817, 6.023, 8.056], [4.504, 0.987, 12.173], [9.331, 8.527, 12.997], [7.268, 10.24, 12.759], [5.676, 0.559, 9.428], [9.848, 2.943, 7.854], [9.446, 10.3, 8.092], [3.543, 9.25, 12.773], [4.066, 5.213, 5.676], [1.869, 2.286, 11.059], [5.896, 3.523, 7.708], [5.955, 1.586, 5.783], [10.474, 4.151, 5.565], [6.244, 3.152, 6.162], [1.408, 8.662, 7.915], [2.59, 8.597, 5.675], [10.284, 9.016, 5.953], [8.441, 7.936, 7.452], [7.214, 3.877, 11.551], [9.683, 1.087, 10.503], [6.064, 0.06, 6.396], [7.864, 3.404, 5.976], [1.165, 8.214, 6.382], [2.559, 4.74, 5.228], [1.379, 4.453, 7.731], [7.283, 0.692, 9.556], [2.246, 0.72, 11.325], [1.242, 4.994, 6.18], [0.971, 6.608, 6.211], [2.572, 6.66, 9.311], [9.698, 1.865, 11.967], [8.776, 0.057, 9.621], [4.863, 9.944, 10.291], [7.09, 4.153, 9.974], [9.262, 3.897, 6.64], [3.867, 6.323, 8.469], [2.534, 9.027, 10.482], [5.434, 0.229, 7.896], [4.122, 8.143, 6.081], [0.455, 7.512, 10.18], [6.134, 4.733, 8.769], [9.126, 5.378, 7.282], [7.634, 10.082, 6.239], [3.843, 5.244, 7.275], [8.363, 6.918, 16.295], [5.588, 7.624, 21.955], [5.587, 10.348, 21.762], [2.255, 1.354, 16.33], [9.088, 7.624, 21.954], [7.34, 5.138, 23.716], [10.371, 2.29, 18.397], [4.445, 6.438, 17.488], [9.09, 10.347, 21.762], [0.337, 2.697, 23.766], [9.088, 3.845, 23.343], [6.435, 10.124, 16.414], [3.594, 8.22, 17.206], [3.837, 5.138, 23.717], [9.086, 2.373, 21.954], [2.207, 0.167, 19.476], [3.837, 7.946, 23.768], [7.337, 2.696, 23.772], [5.658, 5.826, 19.001], [0.234, 1.112, 20.102], [3.225, 4.831, 14.831], [9.089, 9.094, 23.345], [0.338, 7.946, 23.768], [0.338, 10.389, 23.719], [7.415, 6.14, 20.002], [9.229, 9.975, 19.701], [7.387, 9.23, 19.684], [1.942, 7.348, 17.767], [2.718, 10.207, 17.446], [3.678, 8.057, 15.139], [0.33, 6.493, 20.199], [0.337, 5.139, 23.717], [2.088, 3.844, 23.343], [6.873, 2.466, 18.662], [3.736, 6.249, 20.053], [5.426, 8.938, 17.81], [7.338, 10.387, 23.719], [9.48, 6.492, 17.826], [0.333, 1.783, 16.418], [9.089, 5.098, 21.759], [1.932, 1.917, 18.421], [2.088, 10.347, 21.762], [5.588, 5.098, 21.76], [5.588, 2.373, 21.956], [3.934, 1.037, 20.129], [5.588, 3.845, 23.343], [7.337, 6.509, 22.243], [0.432, 4.036, 19.222], [7.386, 1.134, 15.646], [8.986, 0.724, 18.192], [2.088, 2.373, 21.954], [7.11, 1.292, 20.172], [3.838, 2.697, 23.769], [3.837, 1.258, 22.245], [5.566, 10.093, 19.587], [7.338, 7.946, 23.77], [2.087, 5.098, 21.76], [2.088, 9.094, 23.344], [5.518, 3.867, 18.959], [3.411, 3.07, 16.666], [0.337, 6.508, 22.242], [5.589, 9.095, 23.345], [0.336, 1.258, 22.244], [2.087, 7.625, 21.952], [3.838, 10.388, 23.72], [8.035, 8.902, 16.235], [6.906, 5.885, 17.203], [9.316, 5.357, 19.403], [5.199, 3.343, 14.903], [7.337, 1.259, 22.245], [3.837, 6.509, 22.242], [1.981, 7.495, 19.662], [6.599, 6.494, 12.976], [9.377, 0.362, 15.369], [1.139, 7.589, 13.345], [8.574, 3.501, 18.517], [2.997, 6.504, 13.378], [4.937, 10.294, 15.005], [5.868, 0.883, 17.938], [2.881, 2.287, 14.478], [6.987, 6.706, 14.44], [2.636, 3.864, 19.729], [5.125, 6.255, 12.891], [6.212, 1.444, 13.762], [3.501, 8.97, 19.565], [0.946, 9.74, 12.698], [7.064, 7.651, 12.062], [5.334, 5.608, 15.615], [3.685, 3.405, 15.158], [0.646, 9.152, 19.549], [2.208, 10.29, 14.778]]}, "structure_after_r2SCAN": {"cell_angstrom": [10.5, 10.5, 29.0], "elements": "O Si Si O O O Si O O O O Si O Si Si O Si Si O O O Si Si O O O O O O O O O Si O O O Si Si O O O Si O O O O Si O Si O Si O O O O Si O O Si Si O O Si Si O O Si O Si O O O Hf O O Hf O O Hf O O O Hf Hf Hf O O Hf O O Hf O O Hf O O O Hf O O O O O O Hf Hf O O O O O O O O O O O Hf Hf O O O O O O Hf Hf O O Hf O O Hf Hf Hf O O O O Hf O Hf Hf Hf P Ca O O Ca O O O O Ca O Ca O Ca O Ca P O O", "tags": "1101111001111010111110111011011110010100000000110000011001111100100100001221221122211221221112221111111221112112122212211121221222112222211112211111111111111111111", "positions_angstrom": [[1.522, 2.498, 9.498], [1.758, 8.062, 9.397], [0.545, 3.571, 8.829], [0.611, 2.743, 11.926], [0.088, 4.685, 9.919], [8.432, 2.888, 11.987], [4.623, 2.344, 11.357], [4.433, 6.752, 5.242], [5.133, 9.379, 5.738], [8.671, 9.372, 10.709], [4.857, 5.48, 9.474], [10.096, 6.135, 10.454], [9.84, 0.737, 12.995], [8.955, 9.348, 6.878], [3.504, 9.235, 14.186], [5.259, 4.156, 5.298], [10.115, 6.932, 13.328], [8.036, 9.005, 12.202], [9.576, 6.222, 14.639], [5.018, 1.995, 9.826], [7.347, 5.246, 12.342], [8.358, 6.497, 8.132], [3.588, 10.12, 11.264], [5.851, 3.133, 12.075], [3.227, 3.172, 11.402], [4.256, 7.725, 7.679], [8.728, 6.484, 9.683], [9.879, 5.964, 12.024], [6.817, 6.023, 8.056], [4.523, 0.924, 12.116], [9.323, 8.386, 13.034], [7.312, 10.087, 13.09], [5.673, 0.552, 9.422], [9.848, 2.943, 7.854], [9.446, 10.3, 8.092], [3.55, 9.085, 12.55], [4.066, 5.213, 5.676], [1.891, 2.283, 11.068], [5.896, 3.523, 7.708], [5.955, 1.586, 5.783], [10.474, 4.151, 5.565], [6.244, 3.152, 6.162], [1.408, 8.662, 7.915], [2.59, 8.597, 5.675], [10.284, 9.016, 5.953], [8.441, 7.936, 7.452], [7.222, 3.85, 11.53], [9.691, 1.228, 10.368], [6.064, 0.06, 6.396], [7.864, 3.404, 5.976], [1.165, 8.214, 6.382], [2.559, 4.74, 5.228], [1.379, 4.453, 7.731], [7.276, 0.665, 9.57], [2.253, 0.718, 11.296], [1.242, 4.994, 6.18], [0.971, 6.608, 6.211], [2.568, 6.649, 9.31], [9.723, 1.871, 11.898], [8.794, 0.103, 9.622], [4.86, 9.912, 10.23], [7.082, 4.109, 9.948], [9.262, 3.897, 6.64], [3.867, 6.323, 8.469], [2.481, 9.094, 10.357], [5.434, 0.229, 7.896], [4.122, 8.143, 6.081], [0.457, 7.494, 10.189], [6.134, 4.733, 8.769], [9.126, 5.378, 7.282], [7.634, 10.082, 6.239], [3.843, 5.244, 7.275], [8.305, 6.61, 16.151], [5.517, 6.88, 21.524], [5.515, 9.604, 21.331], [2.183, 0.926, 16.066], [9.016, 6.88, 21.523], [7.268, 4.394, 23.286], [10.317, 1.711, 18.087], [4.398, 5.866, 17.105], [9.019, 9.603, 21.331], [0.266, 1.953, 23.336], [9.016, 3.101, 22.912], [6.277, 9.604, 16.104], [3.496, 7.642, 16.909], [3.765, 4.394, 23.286], [9.014, 1.629, 21.523], [2.121, -0.512, 19.074], [3.765, 7.202, 23.338], [7.266, 1.952, 23.341], [5.603, 5.091, 18.565], [0.164, 0.419, 19.691], [3.13, 4.547, 14.552], [9.018, 8.35, 22.914], [0.267, 7.202, 23.337], [0.267, 9.645, 23.288], [7.318, 5.442, 19.609], [9.142, 9.323, 19.258], [7.353, 8.508, 19.201], [1.861, 6.668, 17.339], [2.615, 9.643, 17.032], [3.622, 7.73, 14.819], [0.261, 5.792, 19.798], [0.265, 4.395, 23.286], [2.017, 3.1, 22.912], [6.949, 1.672, 17.982], [3.656, 5.507, 19.606], [5.428, 8.293, 17.33], [7.266, 9.643, 23.288], [9.386, 6.066, 17.628], [0.269, 1.307, 16.094], [9.018, 4.354, 21.328], [1.883, 1.299, 18.112], [2.017, 9.603, 21.331], [5.517, 4.354, 21.33], [5.517, 1.629, 21.525], [3.85, 0.278, 19.736], [5.517, 3.101, 22.913], [7.266, 5.765, 21.812], [0.393, 3.432, 18.861], [7.171, 0.948, 15.853], [8.891, 0.184, 17.804], [2.017, 1.628, 21.523], [7.045, 0.559, 19.675], [3.766, 1.953, 23.338], [3.766, 0.514, 21.814], [5.535, 9.424, 19.216], [7.267, 7.202, 23.34], [2.015, 4.354, 21.329], [2.017, 8.35, 22.913], [5.645, 3.159, 18.322], [3.063, 2.854, 16.509], [0.265, 5.764, 21.811], [5.517, 8.35, 22.914], [0.265, 0.514, 21.813], [2.016, 6.88, 21.521], [3.766, 9.644, 23.289], [8.03, 8.61, 16.009], [6.882, 5.408, 16.8], [9.205, 4.7, 19.044], [5.056, 3.078, 14.952], [7.265, 0.514, 21.814], [3.766, 5.765, 21.812], [1.864, 6.788, 19.236], [6.532, 6.523, 12.784], [9.156, 0.036, 15.141], [1.129, 7.421, 13.258], [8.557, 2.91, 18.112], [2.91, 6.2, 13.109], [4.798, 10.044, 14.765], [5.56, 0.205, 17.633], [2.868, 1.983, 14.305], [6.863, 6.766, 14.244], [2.606, 3.255, 19.248], [5.078, 6.218, 12.602], [6.042, 1.334, 13.852], [3.412, 8.25, 19.05], [0.903, 9.573, 12.495], [7.042, 7.686, 11.891], [5.327, 5.329, 15.226], [3.517, 3.157, 15.058], [0.558, 8.472, 19.114], [2.098, 9.983, 14.463]]}, "run_times": ["melt and quench of 2 cells with the learned potential PET-MAD, 64 runs (163 atoms): 2,156 to 5,299 s each on 4 vCPUs (AMD EPYC, Intel Xeon).", "r²SCAN relaxation, 128 runs (163 atoms): 114 to 1,486 s each on 16 vCPUs (AMD EPYC, Intel Xeon).", "HSE06 single point, 4 runs (163 atoms): 415 to 686 s each on 16 vCPUs (AMD EPYC, Intel Xeon)."]}